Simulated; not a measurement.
{"property": "migration barrier of a dopant or an impurity", "host": "Y2O3", "host_structure": "bixbyite", "guest": "Pd", "defect": "interstitial Pd", "charge": 2, "unpaired_electrons": 2, "choice_of_charge": "A rough first look in r²SCAN tried the charges +2, +1 and 0. This one was taken as the lowest of those over part of the gap. It needn't be the stable one at a given Fermi level.", "definition": "The highest point of the lowest path that was found on which the guest can travel without end in at least one direction, counted from the defect's lowest form (a form is a relaxed local minimum), at a fixed charge and spin. As for diffusion in equilibrium, the path needn't pass through that form, though a guest that starts there has to get out of it first. The guest may take a host atom's site while that atom stays beside it (within 3.3 Å for the lowest form, unless the path has a lower one, and about 4.7 Å on the way, or 0.3 Å more in the larger cell). It leaves out the energy to form the defect, and any trapping at others.", "method": "Plane-wave PAW DFT in our DFT code, on the host's r²SCAN lattice, with the supercell fixed and all atoms free. Forms were relaxed from many starts and joined by climbing-image elastic bands, in r²SCAN at 420 eV, in 80 sites with one mean-value k-point. The search then went on from its low forms and hops in 320 sites with the Γ point. In all it took 236 relaxations and 147 bands in r²SCAN. r²SCAN's barrier is from single points on the deciding structures, at 520 eV with one mean-value k-point. HSE06's adds to each of those the change from r²SCAN to HSE06 in the 80-site cell, where both relaxed the forms and the bands. HSE06 had no search of its own. The number of unpaired electrons was held, and a path on which it changes could be lower. A charged cell has a uniform background, and no correction, which would nearly cancel in a barrier. There is no zero-point, thermal, spin–orbit or added dispersion term.", "known_errors": "Against measured barriers of interstitials, r²SCAN missed 13 in covalent semiconductors, mostly silicon, by 0.11 eV on average (at worst 0.75 too low); 5 of H, Li and He in TiO₂, SnO₂ and In₂O₃ by 0.42 eV on average (at worst 1.15 too low); and 10 loosely measured ones, most in nitrides, by 0.43 eV on average (at worst 1.15 too low). HSE06 did about as well. None was of a halogen or in HfO₂, ZrO₂ or Al₂O₃, and a measured barrier can include trapping or be along a harder direction. The search can miss a lower form or path. A second one, with other random starts and twice the effort, moved 3 of 97 barriers by over 0.1 eV. VASP, on the same structures, came within 0.02 eV of 18 r²SCAN barriers of closed-shell defects in hosts with a gap, on average, and 0.11 at worst.", "doubts": ["Some of these results are doubtful; see the notes after them."], "migration_barrier_eV": {"r2SCAN": 1.82, "HSE06": 1.88}, "r2SCAN_barrier_is_for_travel": "in all three dimensions", "directions": {"about": "These are r²SCAN's as relaxed, and those by extent count from form A. Directions and planes are in the conventional cell, and stand for their equivalents, which together may span more dimensions than one path does. All but the lowest had a lighter search, and so are upper bounds.", "r2SCAN_barriers_by_extent_of_travel_eV": {"in all three dimensions": 1.82}}, "path": {"about": "Structures and energies here are r²SCAN's as relaxed, before the final single points, and energies count from form A. A letter stands for all of a form's copies by symmetry, and a hop may be taken either way. Up to five of the lowest forms are listed, with those on the path. Other atoms than those named may lie well off their sites.", "forms": {"A": {"r2SCAN_energy_eV": 0.0, "is": "Pd between the sites. Nearest to the guest are 6 O at 2.27 Å."}, "B": {"r2SCAN_energy_eV": 0.4, "is": "Pd between the sites. Nearest to the guest are 6 O at 2.26 to 2.36 Å and 4 Y at 2.70 to 2.74 Å."}, "C": {"r2SCAN_energy_eV": 1.04, "is": "Pd between the sites. Nearest to the guest are 6 O at 2.12 to 2.44 Å and 1 Y at 2.60 Å."}, "D": {"r2SCAN_energy_eV": 1.4, "is": "Pd between the sites, with a displaced Y atom 2.8 Å from it. Nearest to the guest are 3 O at 2.03 Å."}}, "hops": [{"hop": 1, "between": ["B", "C"], "largest_moves": "Pd by 2.3 Å", "r2SCAN_energies_along_it_eV": [0.4, 0.92, 1.82, 1.47, 1.21, 1.04], "is_the_highest": true, "its_moments_or_occupations_change_on_the_way": true}], "a_sequence_of_hops_that_repeats": [1, 1], "at_the_highest_saddle": "Nearest to the guest are 3 O at 1.98 to 2.09 Å.", "r2SCAN_top_of_the_lowest_path_found_that_passes_through_A_as_relaxed_eV": 2.29}, "other_spins_with_energies_over_this_lowest_form": [{"unpaired_electrons": 0, "is_a_closed_shell": true, "lowest_form_eV": {"r2SCAN": 0.11, "HSE06": 0.02}, "top_of_its_path_eV": {"r2SCAN": 1.27, "HSE06": 1.28}}], "r2SCAN_as_relaxed_by_sites_in_the_supercell_eV": {"80": 1.9, "320": 1.82, "80, for the larger cell's form and saddle": 1.9}, "structures": {"about": "The cells are the host's r²SCAN ones. The atoms are those within 4.5 Å of the guest, in Å from it, as r²SCAN relaxed them. The saddle needn't lie beside the lowest form.", "space_group": "Ia-3 (206)", "conventional_cell_ang": [[10.609, 0.0, 0.0], [0.0, 10.609, 0.0], [0.0, 0.0, 10.609]], "supercell_ang": [[-10.609, 10.609, 10.609], [10.609, -10.609, 10.609], [10.609, 10.609, -10.609]], "lowest_form": ["Pd 0.00 0.00 0.00", "O -1.52 -1.26 -1.11", "O -1.26 1.11 1.53", "O -1.11 1.53 -1.26", "O 1.53 1.26 1.11", "O 1.26 -1.11 -1.52", "O 1.11 -1.53 1.26", "Y -0.34 -0.01 -2.82", "Y -2.82 0.34 -0.01", "Y -0.01 2.82 0.34", "Y 0.01 -2.82 -0.34", "Y 0.34 0.01 2.82", "Y 2.82 -0.34 0.01", "O -3.72 -1.28 1.15", "O 1.28 1.15 -3.72", "O -1.15 -3.72 1.28", "O 1.15 3.72 -1.28", "O 3.72 1.28 -1.15", "O -1.28 -1.15 3.72"], "highest_saddle": ["Pd 0.00 0.00 0.00", "O -1.66 -0.57 0.92", "O 0.90 -0.23 -1.76", "O 0.83 1.88 0.38", "Y -0.89 -2.37 -0.85", "Y -0.69 1.27 2.30", "Y 2.67 0.85 -0.67", "O -2.08 -0.86 -1.99", "O 0.75 -2.86 0.64", "Y -2.95 0.79 -0.62", "O 0.39 -0.44 3.19", "O -2.09 2.35 0.81", "O -1.67 2.05 -2.10", "O 3.25 -0.82 0.73", "Y -0.64 0.47 -3.34", "Y 2.01 -1.83 2.32", "Y -0.64 3.46 -0.63", "O 0.48 -3.29 -2.23", "Y 2.11 -1.87 -2.97", "O -2.10 -3.49 0.49", "O 0.86 2.45 3.32", "Y -3.34 -1.93 1.73", "O 3.72 -0.48 -2.15", "O 3.71 2.09 0.87", "Y 2.09 3.47 1.70"]}, "notes_on_the_results": {"doubts": ["If the spin changes on the way, to 0 unpaired electrons, the barrier in r²SCAN could be as low as 1.27 eV. The crossing between the spins wasn't calculated.", "If the spin changes on the way, to 0 unpaired electrons, the barrier in HSE06 could be as low as 1.28 eV. The crossing between the spins wasn't calculated."]}, "warnings_in_any_run_including_those_set_aside": {"cutoff_below_recommended": "The cutoff of 420 eV is below the recommended 500 eV.", "changed_orbitals": "An atom's p, d or f electrons moved to other orbitals or atoms between two SCF runs.", "changed_spin": "The magnetic moment of an atom or the cell changed by 0.4 Bohr magnetons between two SCF runs.", "lost_moment": "An atom or the cell lost its initial magnetic moment.", "neb_electronic_states": "The barrier may be based on energies from two different electronic states.", "neb_end_point": "The first end point is at least 0.017 eV higher than another geometry on the same side of the energy maximum, so the barrier from this end point is underestimated."}, "run_times": ["a first look at one charge, with several r²SCAN relaxations side by side, in our DFT code (81 atoms): 289 s on 16 vCPUs (AMD EPYC).", "a stretch of the search, which is many r²SCAN relaxations and elastic bands, in our DFT code, 6 runs (81 to 321 atoms): 1,179 to 6,419 s each on 16 vCPUs (AMD EPYC).", "r²SCAN single point, in our DFT code, 6 runs (81 atoms): 14 to 27 s each on 16 vCPUs (AMD EPYC).", "a stretch of the search, which is many r²SCAN relaxations and elastic bands, in our DFT code (321 atoms): 2,894 s on 32 vCPUs (AMD EPYC).", "r²SCAN single point, at the higher cutoff and on the finer mesh, in our DFT code, 4 runs (321 atoms): 238 to 418 s each on 16 vCPUs (AMD EPYC).", "relaxations in r²SCAN and then in HSE06, in our DFT code, 2 runs (81 atoms): 82 to 176 s each on 16 vCPUs (AMD EPYC).", "elastic bands in r²SCAN and then in HSE06, with their ends' relaxations, in our DFT code, 2 runs (81 atoms): 422 to 993 s each on 16 vCPUs (AMD EPYC).", "HSE06 single point, in our DFT code, 2 runs (81 atoms): 73 to 166 s each on 16 vCPUs (AMD EPYC).", "r²SCAN single points that test a closed shell against spin-polarised states, in our DFT code (321 atoms): 777 s on 16 vCPUs (AMD EPYC).", "r²SCAN and HSE06 single points that test a closed shell against spin-polarised states, in our DFT code, 2 runs (81 atoms): 424 to 484 s each on 16 vCPUs (AMD EPYC)."]}